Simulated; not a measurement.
{"material": "amorphous Ta₀.₈Si₀.₂O₂.₀₆N₀.₂₃ on Si₃Ge", "family": "amorphous insulators on silicon, germanium and other cubic channels", "design": {"channel": "Si3Ge", "host": "Ta", "guest": "Si", "share": 0.2, "nitrogen": 0.1}, "what": "one periodic stack of amorphous Ta₀.₈Si₀.₂O₂.₀₆N₀.₂₃ and Si₃Ge(001), with two interfaces", "formula": "Ta28Ge24N10O85Si71", "method": "A stack is periodic, with two abrupt interfaces on Si₃Ge(001), and has no native oxide, interlayer, hydrogen or fixed charge. The insulator has just enough extra anions to take the electrons of the faces' cut bonds. The channel is an unstrained, ordered cell of eight atoms, and not a random alloy. The insulator was melted and quenched between the faces by the learned potential PET-MAD, with every mass set to 25 u, under restraints that keep the channel whole, its back bonds free of anions, the anions apart and the film unpolarised. Then r²SCAN relaxed it for up to about eight steps at one k-point, with the channel's inner planes held, and lined up the two sides by the potentials at their atoms. The insulator's edges are medians over 6 cells of the glass alone, which PET-MAD quenched and r²SCAN relaxed. They are from PBE0 with 1/ε∞ of exact exchange, in one snapshot of PET-MAD's zero-point and 300 K vibrations. The channel's edges are HSE06's at r²SCAN's lattice, with the valence edge raised as spin–orbit coupling raises r²SCAN's. The code is our DFT code, but for the channel's lattice and spin–orbit shift and the glass's ε∞, which are VASP's.", "check_against_measurements": {"summary": "This method failed its check, against internal photoemission from one group on 12 channels and photoemission from seven groups on silicon. Between channels, a change in the insulator's conduction edge over the channel's valence edge was 0.68 eV off (root mean square), where 0.5 was allowed and predicting no change gives 0.70. A change of insulator was 0.69 eV off for electrons, against 0.64, and 0.87 for holes, against 0.92. Without silica, both were about twice as far off as predicting no change. Against internal photoemission, the conduction edges of insulators other than silica lay 0.5 eV too low on silicon, on average, and 0.5 eV too high on germanium. Barriers for holes were 0.7 eV too high on average, and Al₂O₃'s and HfO₂'s on silicon 0.9 to 2.3 eV too high. Nine of the alloy channels weren't compared, SiGe among them. The channel's gap, which the barrier for electrons subtracts, is unchecked, as are the density, the permittivity and the bonds.", "properties": {}}, "caveats": ["The potential feels no long-range field, and it sets where the ions near the interface end up, and so the interface's dipole. Melting eight pairs again in r²SCAN moved their mean barriers by up to 0.7 eV, and the standard errors leave that out.", "A stack has a gap if r²SCAN gives it over 0.3 eV at its one k-point. The others are averaged in, and the mean is unsound if they are the majority.", "By our own rule, a cell is partly crystallised if its cations' strongest Bragg peak is over half a perfect crystal's. Glassy ones have 0.15 to 0.4 of it, and some lie between.", "The hybrid's gaps of these glasses can miss those of real films by about 2 eV either way. Silica's is 9.9 eV against a measured 8.9 (Afanas'ev and Stesmans, 2000)."], "against_photoemission": "This very pair wasn't compared. In the check's Ta₂O₅ on Si, the barrier for holes is 0.53 eV above one group's measured value. Nitrogen moves the valence edge, and this design may miss by another amount.", "this_stack": {"electron_barrier_ev": 0.44, "hole_barrier_ev": 3.838, "r2scan_gap_at_one_k_point_ev": 0.138}, "mean_of_all_stacks": {"electron_barrier_ev": 0.597, "hole_barrier_ev": 3.68, "percent_with_a_gap": 70.0}, "partly_crystallised": false, "strongest_bragg_peak_of_the_cations": 0.254, "mean_atom_of_the_channel_faces": {"bonds_to_insulator_anions": 2.062, "bonds_to_insulator_cations": 0.0, "bonds_along_the_face": 0.0, "share_with_under_four_bonds": 0.0}, "largest_force_left_ev_angstrom": 0.225, "quench_ps": 13.8, "structure_from_learned_potential": {"lattice_angstrom": [[10.99, 0.0, 0.0], [0.0, 10.99, 0.0], [0.0, 0.0, 32.593]], "sites_fractional": [["Si", 0.0216, 0.0344, 0.4237], ["Si", 0.2228, 0.2401, 0.4282], ["Si", 0.9937, 0.4715, 0.4288], ["Si", 0.2832, 0.7656, 0.4209], ["Si", 0.4814, 0.9709, 0.4249], ["Si", 0.7555, 0.3108, 0.4479], ["Si", 0.5138, 0.5304, 0.4178], ["Si", 0.7193, 0.7296, 0.4188], ["Ge", 0.1211, 0.3693, 0.38], ["Si", 0.3759, 0.1298, 0.3877], ["Ge", 0.1251, 0.8762, 0.3849], ["Si", 0.3812, 0.6348, 0.3742], ["Ge", 0.6324, 0.369, 0.387], ["Si", 0.8839, 0.1307, 0.3785], ["Ge", 0.6192, 0.8742, 0.3768], ["Si", 0.882, 0.6223, 0.3862], ["Si", 0.9997, 0.25, 0.3358], ["Ge", 0.2527, 0.0039, 0.3402], ["Si", 0.9997, 0.7495, 0.3408], ["Ge", 0.2494, 0.5002, 0.3376], ["Si", 0.5017, 0.248, 0.3419], ["Ge", 0.7548, 0.0042, 0.3376], ["Si", 0.5016, 0.7534, 0.333], ["Ge", 0.7546, 0.4994, 0.3404], ["Si", 0.1236, 0.1264, 0.295], ["Si", 0.3764, 0.3736, 0.295], ["Si", 0.1236, 0.6264, 0.295], ["Si", 0.3764, 0.8736, 0.295], ["Si", 0.6236, 0.1264, 0.295], ["Si", 0.8764, 0.3736, 0.295], ["Si", 0.6236, 0.6264, 0.295], ["Si", 0.8764, 0.8736, 0.295], ["Si", 0.9986, 0.0014, 0.2538], ["Si", 0.2514, 0.2486, 0.2538], ["Si", 0.9986, 0.5014, 0.2538], ["Si", 0.2514, 0.7486, 0.2538], ["Si", 0.4986, 0.0014, 0.2538], ["Si", 0.7514, 0.2486, 0.2538], ["Si", 0.4986, 0.5014, 0.2538], ["Si", 0.7514, 0.7486, 0.2538], ["Ge", 0.1236, 0.3736, 0.2117], ["Si", 0.3764, 0.1264, 0.2117], ["Ge", 0.1236, 0.8736, 0.2117], ["Si", 0.3764, 0.6264, 0.2117], ["Ge", 0.6236, 0.3736, 0.2117], ["Si", 0.8764, 0.1264, 0.2117], ["Ge", 0.6236, 0.8736, 0.2117], ["Si", 0.8764, 0.6264, 0.2117], ["Si", 0.9986, 0.2486, 0.1686], ["Ge", 0.2514, 0.0014, 0.1686], ["Si", 0.9986, 0.7486, 0.1686], ["Ge", 0.2514, 0.5014, 0.1686], ["Si", 0.4986, 0.2486, 0.1686], ["Ge", 0.7514, 0.0014, 0.1686], ["Si", 0.4986, 0.7486, 0.1686], ["Ge", 0.7514, 0.5014, 0.1686], ["Si", 0.1236, 0.1264, 0.1265], ["Si", 0.3764, 0.3736, 0.1265], ["Si", 0.1236, 0.6264, 0.1265], ["Si", 0.3764, 0.8736, 0.1265], ["Si", 0.6236, 0.1264, 0.1265], ["Si", 0.8764, 0.3736, 0.1265], ["Si", 0.6236, 0.6264, 0.1265], ["Si", 0.8764, 0.8736, 0.1265], ["Si", 0.9972, 0.0004, 0.0854], ["Si", 0.2522, 0.2494, 0.0852], ["Si", 0.9979, 0.5002, 0.0846], ["Si", 0.2485, 0.7535, 0.0865], ["Si", 0.4988, 0.9993, 0.0852], ["Si", 0.7548, 0.2483, 0.0863], ["Si", 0.4994, 0.4992, 0.0873], ["Si", 0.7548, 0.7489, 0.0852], ["Ge", 0.124, 0.372, 0.0429], ["Si", 0.3796, 0.1286, 0.0437], ["Ge", 0.1159, 0.8694, 0.0433], ["Si", 0.3839, 0.6351, 0.0489], ["Ge", 0.6304, 0.3777, 0.0473], ["Si", 0.8782, 0.1273, 0.0434], ["Ge", 0.6215, 0.8666, 0.044], ["Si", 0.8752, 0.6249, 0.0424], ["Si", 0.0221, 0.2249, 0.002], ["Ge", 0.234, 0.0122, 0.0036], ["Si", 0.0173, 0.7243, 0.9996], ["Ge", 0.2425, 0.5291, 0.008], ["Si", 0.5298, 0.235, 0.0068], ["Ge", 0.7293, 0.0163, 0.0029], ["Si", 0.523, 0.7204, 0.0022], ["Ge", 0.7264, 0.5205, 0.0006], ["O", 0.0665, 0.5781, 0.5662], ["O", 0.2921, 0.0148, 0.736], ["Si", 0.7597, 0.4924, 0.8268], ["Ta", 0.0173, 0.7861, 0.6494], ["O", 0.5297, 0.933, 0.5899], ["O", 0.5625, 0.9984, 0.4675], ["Ta", 0.2623, 0.508, 0.4789], ["O", 0.1252, 0.8999, 0.6917], ["N", 0.6165, 0.6234, 0.9821], ["O", 0.4522, 0.4233, 0.7112], ["O", 0.4269, 0.664, 0.8136], ["N", 0.3118, 0.556, 0.5352], ["Si", 0.7685, 0.3538, 0.7016], ["Ta", 0.0677, 0.3479, 0.7321], ["O", 0.3605, 0.2603, 0.5957], ["O", 0.8823, 0.5359, 0.8028], ["O", 0.7647, 0.9796, 0.95], ["O", 0.2537, 0.6708, 0.4581], ["O", 0.5905, 0.5722, 0.5128], ["O", 0.6586, 0.5992, 0.8272], ["Ta", 0.0614, 0.6696, 0.909], ["O", 0.4008, 0.4831, 0.8844], ["O", 0.7952, 0.2975, 0.6575], ["O", 0.5731, 0.6474, 0.7528], ["Ta", 0.3458, 0.6287, 0.8638], ["O", 0.9918, 0.6936, 0.858], ["Ta", 0.7323, 0.9431, 0.7935], ["O", 0.4215, 0.4956, 0.4558], ["O", 0.2739, 0.4765, 0.6228], ["O", 0.897, 0.3521, 0.7273], ["O", 0.0937, 0.9877, 0.7755], ["N", 0.3074, 0.1986, 0.6781], ["Ta", 0.3592, 0.8434, 0.9217], ["Ta", 0.0485, 0.5969, 0.8081], ["N", 0.9425, 0.9763, 0.4655], ["O", 0.1252, 0.1318, 0.4415], ["O", 0.7372, 0.0699, 0.6782], ["O", 0.2249, 0.1048, 0.8822], ["Ta", 0.7558, 0.9933, 0.4693], ["O", 0.6962, 0.3733, 0.4884], ["O", 0.9805, 0.7603, 0.9514], ["Ta", 0.467, 0.2372, 0.6979], ["O", 0.6206, 0.1307, 0.9905], ["O", 0.7995, 0.455, 0.8721], ["O", 0.4802, 0.8198, 0.5191], ["O", 0.0226, 0.5093, 0.9177], ["Si", 0.2057, 0.0811, 0.7691], ["O", 0.1989, 0.0362, 0.6271], ["O", 0.1368, 0.2047, 0.7522], ["N", 0.2313, 0.7284, 0.9031], ["O", 0.1313, 0.6342, 0.9877], ["O", 0.0839, 0.5066, 0.4675], ["O", 0.9828, 0.2657, 0.9559], ["O", 0.2898, 0.1115, 0.8077], ["O", 0.0261, 0.0626, 0.5466], ["O", 0.6667, 0.2763, 0.7263], ["O", 0.9001, 0.7683, 0.5365], ["Ta", 0.5547, 0.553, 0.7053], ["O", 0.7573, 0.1661, 0.4589], ["O", 0.0028, 0.9079, 0.611], ["O", 0.9866, 0.0402, 0.9085], ["O", 0.6856, 0.3759, 0.8063], ["Ta", 0.0254, 0.853, 0.7452], ["O", 0.2252, 0.2878, 0.9369], ["O", 0.4244, 0.9681, 0.8856], ["O", 0.6876, 0.1529, 0.6021], ["O", 0.8003, 0.5098, 0.5469], ["Ta", 0.103, 0.1787, 0.912], ["Ta", 0.906, 0.6284, 0.5668], ["O", 0.8762, 0.8736, 0.7773], ["O", 0.619, 0.6274, 0.4332], ["O", 0.3552, 0.7237, 0.5928], ["Ta", 0.2341, 0.6024, 0.5879], ["O", 0.1049, 0.2516, 0.607], ["O", 0.2524, 0.3299, 0.4674], ["O", 0.2647, 0.9562, 0.9539], ["N", 0.8017, 0.4394, 0.9603], ["N", 0.7347, 0.9797, 0.5257], ["N", 0.5865, 0.6859, 0.5877], ["O", 0.9309, 0.7823, 0.7002], ["O", 0.5073, 0.1323, 0.5422], ["O", 0.1467, 0.6898, 0.6353], ["O", 0.913, 0.1189, 0.6313], ["O", 0.6552, 0.9441, 0.7406], ["O", 0.8908, 0.3729, 0.4446], ["Ta", 0.6216, 0.2303, 0.7854], ["O", 0.0269, 0.2833, 0.8787], ["Ta", 0.3698, 0.3676, 0.9284], ["O", 0.6149, 0.8232, 0.8095], ["O", 0.4801, 0.3074, 0.9666], ["Ta", 0.3877, 0.11, 0.856], ["Si", 0.7745, 0.1595, 0.6408], ["O", 0.1186, 0.1192, 0.9858], ["Ta", 0.0515, 0.0833, 0.602], ["N", 0.0888, 0.7208, 0.7719], ["Si", 0.6292, 0.9802, 0.6933], ["Ta", 0.8202, 0.0525, 0.9017], ["Ta", 0.2445, 0.3055, 0.6336], ["Ta", 0.8841, 0.3815, 0.9172], ["O", 0.7142, 0.4917, 0.6969], ["O", 0.1903, 0.5694, 0.8409], ["O", 0.8989, 0.678, 0.6217], ["O", 0.419, 0.2464, 0.8872], ["Ta", 0.5103, 0.7924, 0.6255], ["O", 0.7684, 0.9764, 0.8529], ["O", 0.7925, 0.2155, 0.9042], ["O", 0.3774, 0.8711, 0.4381], ["O", 0.4899, 0.6492, 0.6663], ["O", 0.7478, 0.8203, 0.4571], ["O", 0.4693, 0.228, 0.7582], ["O", 0.1371, 0.3826, 0.6833], ["Si", 0.6689, 0.4551, 0.528], ["Ta", 0.2818, 0.9985, 0.6779], ["O", 0.4391, 0.8006, 0.9704], ["O", 0.103, 0.4609, 0.7716], ["Ta", 0.4796, 0.6657, 0.543], ["O", 0.3722, 0.8723, 0.6604], ["N", 0.5942, 0.3839, 0.5652], ["Ta", 0.5396, 0.2458, 0.588], ["O", 0.4609, 0.7305, 0.8909], ["O", 0.7498, 0.1171, 0.7864], ["O", 0.3186, 0.5013, 0.9614], ["O", 0.5034, 0.0614, 0.692], ["O", 0.5411, 0.2842, 0.6487], ["Si", 0.5689, 0.686, 0.8014], ["O", 0.6233, 0.8603, 0.665], ["Ta", 0.9934, 0.9114, 0.5178], ["O", 0.5426, 0.1378, 0.8277], ["O", 0.1375, 0.8487, 0.5146], ["Ta", 0.5614, 0.9735, 0.5341]]}, "structure_after_r2scan": {"lattice_angstrom": [[10.99, 0.0, 0.0], [0.0, 10.99, 0.0], [0.0, 0.0, 32.593]], "sites_fractional": [["Si", 0.0153, 0.0433, 0.4213], ["Si", 0.2202, 0.2454, 0.4241], ["Si", 0.9889, 0.4765, 0.4241], ["Si", 0.2793, 0.7714, 0.4182], ["Si", 0.4797, 0.976, 0.4223], ["Si", 0.7526, 0.3185, 0.4444], ["Si", 0.5099, 0.5413, 0.416], ["Si", 0.7158, 0.7395, 0.4161], ["Ge", 0.1173, 0.373, 0.3769], ["Si", 0.3753, 0.1343, 0.3864], ["Ge", 0.1187, 0.8803, 0.385], ["Si", 0.3772, 0.6405, 0.3723], ["Ge", 0.6249, 0.3774, 0.3868], ["Si", 0.8698, 0.1438, 0.3796], ["Ge", 0.6173, 0.8814, 0.3742], ["Si", 0.8783, 0.6285, 0.385], ["Si", 0.9965, 0.2464, 0.3348], ["Ge", 0.2525, 0.0041, 0.34], ["Si", 0.9998, 0.7509, 0.3397], ["Ge", 0.2501, 0.5014, 0.3362], ["Si", 0.5022, 0.2504, 0.3409], ["Ge", 0.7592, 0.0076, 0.3364], ["Si", 0.5019, 0.7548, 0.3319], ["Ge", 0.7532, 0.5008, 0.34], ["Si", 0.1236, 0.1264, 0.295], ["Si", 0.3764, 0.3736, 0.295], ["Si", 0.1236, 0.6264, 0.295], ["Si", 0.3764, 0.8736, 0.295], ["Si", 0.6236, 0.1264, 0.295], ["Si", 0.8764, 0.3736, 0.295], ["Si", 0.6236, 0.6264, 0.295], ["Si", 0.8764, 0.8736, 0.295], ["Si", 0.9986, 0.0014, 0.2538], ["Si", 0.2514, 0.2486, 0.2538], ["Si", 0.9986, 0.5014, 0.2538], ["Si", 0.2514, 0.7486, 0.2538], ["Si", 0.4986, 0.0014, 0.2538], ["Si", 0.7514, 0.2486, 0.2538], ["Si", 0.4986, 0.5014, 0.2538], ["Si", 0.7514, 0.7486, 0.2538], ["Ge", 0.1236, 0.3736, 0.2117], ["Si", 0.3764, 0.1264, 0.2117], ["Ge", 0.1236, 0.8736, 0.2117], ["Si", 0.3764, 0.6264, 0.2117], ["Ge", 0.6236, 0.3736, 0.2117], ["Si", 0.8764, 0.1264, 0.2117], ["Ge", 0.6236, 0.8736, 0.2117], ["Si", 0.8764, 0.6264, 0.2117], ["Si", 0.9986, 0.2486, 0.1686], ["Ge", 0.2514, 0.0014, 0.1686], ["Si", 0.9986, 0.7486, 0.1686], ["Ge", 0.2514, 0.5014, 0.1686], ["Si", 0.4986, 0.2486, 0.1686], ["Ge", 0.7514, 0.0014, 0.1686], ["Si", 0.4986, 0.7486, 0.1686], ["Ge", 0.7514, 0.5014, 0.1686], ["Si", 0.1236, 0.1264, 0.1265], ["Si", 0.3764, 0.3736, 0.1265], ["Si", 0.1236, 0.6264, 0.1265], ["Si", 0.3764, 0.8736, 0.1265], ["Si", 0.6236, 0.1264, 0.1265], ["Si", 0.8764, 0.3736, 0.1265], ["Si", 0.6236, 0.6264, 0.1265], ["Si", 0.8764, 0.8736, 0.1265], ["Si", 0.9982, 0.9985, 0.0848], ["Si", 0.2517, 0.2487, 0.0843], ["Si", 0.9981, 0.4987, 0.0841], ["Si", 0.2497, 0.7504, 0.0856], ["Si", 0.4978, 0.999, 0.0845], ["Si", 0.7522, 0.2495, 0.0855], ["Si", 0.4977, 0.4983, 0.0863], ["Si", 0.7532, 0.7497, 0.0849], ["Ge", 0.1205, 0.3672, 0.0407], ["Si", 0.3761, 0.1257, 0.0412], ["Ge", 0.116, 0.8652, 0.0415], ["Si", 0.3795, 0.6297, 0.0457], ["Ge", 0.6244, 0.3746, 0.0446], ["Si", 0.8754, 0.1241, 0.0428], ["Ge", 0.6154, 0.8625, 0.0426], ["Si", 0.8712, 0.6208, 0.0421], ["Si", 0.0188, 0.2177, 0.0004], ["Ge", 0.2313, 0.0071, 0.0007], ["Si", 0.0145, 0.7176, 0.9997], ["Ge", 0.2385, 0.5206, 0.0044], ["Si", 0.5267, 0.2288, 0.0035], ["Ge", 0.7261, 0.0119, 0.0038], ["Si", 0.5201, 0.7143, 0.9997], ["Ge", 0.7216, 0.5204, 0.9998], ["O", 0.0526, 0.5945, 0.5649], ["O", 0.2665, 0.0189, 0.725], ["Si", 0.7408, 0.4887, 0.8282], ["Ta", 0.018, 0.8329, 0.6392], ["O", 0.521, 0.941, 0.5874], ["O", 0.556, 0.0075, 0.4658], ["Ta", 0.2549, 0.513, 0.4759], ["O", 0.114, 0.9638, 0.6647], ["N", 0.6134, 0.6198, 0.9774], ["O", 0.4448, 0.4375, 0.7108], ["O", 0.4103, 0.646, 0.809], ["N", 0.2964, 0.5624, 0.5336], ["Si", 0.7614, 0.3547, 0.6991], ["Ta", 0.0567, 0.3532, 0.7305], ["O", 0.3557, 0.2937, 0.5913], ["O", 0.8636, 0.5254, 0.8031], ["O", 0.76, 0.9687, 0.9509], ["O", 0.2489, 0.6771, 0.4558], ["O", 0.5709, 0.5769, 0.5113], ["O", 0.6464, 0.6018, 0.827], ["Ta", 0.0521, 0.6591, 0.912], ["O", 0.3875, 0.4681, 0.8789], ["O", 0.7939, 0.2902, 0.6566], ["O", 0.5717, 0.6495, 0.7515], ["Ta", 0.3321, 0.6163, 0.8607], ["O", 0.9795, 0.6844, 0.8608], ["Ta", 0.6729, 0.9652, 0.7986], ["O", 0.4145, 0.504, 0.4532], ["O", 0.2485, 0.4869, 0.621], ["O", 0.8853, 0.3537, 0.7265], ["O", 0.0667, 0.9906, 0.7659], ["N", 0.2996, 0.2235, 0.6751], ["Ta", 0.3512, 0.8321, 0.9193], ["Ta", 0.0244, 0.5968, 0.8087], ["N", 0.941, 0.9935, 0.4663], ["O", 0.1237, 0.1372, 0.4374], ["O", 0.728, 0.0682, 0.6782], ["O", 0.212, 0.0921, 0.8758], ["Ta", 0.7569, 0.0054, 0.4698], ["O", 0.6982, 0.3979, 0.4829], ["O", 0.9693, 0.7552, 0.9521], ["Ta", 0.458, 0.2576, 0.6954], ["O", 0.6205, 0.126, 0.9878], ["O", 0.7826, 0.4455, 0.8724], ["O", 0.4721, 0.8287, 0.5164], ["O", 0.0148, 0.496, 0.9153], ["Si", 0.1872, 0.0766, 0.7618], ["O", 0.2116, 0.1088, 0.6148], ["O", 0.1286, 0.2097, 0.7507], ["N", 0.2213, 0.7162, 0.9017], ["O", 0.1237, 0.6249, 0.9823], ["O", 0.0795, 0.5131, 0.4627], ["O", 0.9804, 0.2603, 0.9539], ["O", 0.2771, 0.0825, 0.8002], ["O", 0.0267, 0.1108, 0.5394], ["O", 0.6555, 0.2811, 0.724], ["O", 0.9212, 0.7852, 0.5253], ["Ta", 0.5518, 0.5619, 0.7028], ["O", 0.7473, 0.1786, 0.4615], ["O", 0.0312, 0.9281, 0.5883], ["O", 0.9765, 0.0288, 0.9052], ["O", 0.6626, 0.376, 0.8067], ["Ta", 0.9633, 0.8622, 0.75], ["O", 0.2286, 0.2659, 0.9315], ["O", 0.4119, 0.9558, 0.8807], ["O", 0.6714, 0.1551, 0.6032], ["O", 0.7894, 0.5427, 0.5416], ["Ta", 0.0942, 0.1642, 0.9106], ["Ta", 0.8976, 0.6602, 0.5609], ["O", 0.817, 0.8832, 0.778], ["O", 0.615, 0.6387, 0.4317], ["O", 0.3453, 0.7309, 0.5898], ["Ta", 0.22, 0.6122, 0.5849], ["O", 0.0738, 0.2865, 0.6015], ["O", 0.249, 0.3362, 0.4634], ["O", 0.2603, 0.952, 0.9498], ["N", 0.7961, 0.4349, 0.9595], ["N", 0.7231, 0.9864, 0.5255], ["N", 0.575, 0.6987, 0.5848], ["O", 0.9402, 0.8253, 0.6938], ["O", 0.4985, 0.1448, 0.5412], ["O", 0.1315, 0.7185, 0.6311], ["O", 0.8999, 0.1032, 0.6252], ["O", 0.6108, 0.9698, 0.7417], ["O", 0.8904, 0.3751, 0.4404], ["Ta", 0.6114, 0.2313, 0.7821], ["O", 0.0203, 0.2686, 0.8772], ["Ta", 0.3677, 0.3531, 0.9239], ["O", 0.5776, 0.8234, 0.8083], ["O", 0.4827, 0.2929, 0.9603], ["Ta", 0.3686, 0.0925, 0.8505], ["Si", 0.7673, 0.1532, 0.6397], ["O", 0.1121, 0.1113, 0.9814], ["Ta", 0.0453, 0.1145, 0.5946], ["N", 0.035, 0.7278, 0.7732], ["Si", 0.6076, 0.9928, 0.6929], ["Ta", 0.8086, 0.0444, 0.9029], ["Ta", 0.2278, 0.3118, 0.6276], ["Ta", 0.8745, 0.3731, 0.9171], ["O", 0.7078, 0.492, 0.692], ["O", 0.1777, 0.5716, 0.8355], ["O", 0.8856, 0.737, 0.612], ["O", 0.4122, 0.2328, 0.8772], ["Ta", 0.4983, 0.8044, 0.6234], ["O", 0.7411, 0.98, 0.8539], ["O", 0.7839, 0.2073, 0.906], ["O", 0.377, 0.8742, 0.4344], ["O", 0.4851, 0.6587, 0.6641], ["O", 0.7472, 0.8364, 0.4527], ["O", 0.4574, 0.2315, 0.7556], ["O", 0.1181, 0.3798, 0.6802], ["Si", 0.6664, 0.4702, 0.524], ["Ta", 0.2756, 0.031, 0.6671], ["O", 0.4364, 0.7917, 0.9663], ["O", 0.0867, 0.476, 0.7669], ["Ta", 0.466, 0.6767, 0.5411], ["O", 0.354, 0.8964, 0.6487], ["N", 0.6047, 0.386, 0.5612], ["Ta", 0.5344, 0.2588, 0.5857], ["O", 0.4478, 0.7213, 0.8853], ["O", 0.7446, 0.1277, 0.7828], ["O", 0.3101, 0.482, 0.9569], ["O", 0.4879, 0.0799, 0.684], ["O", 0.5343, 0.3062, 0.6469], ["Si", 0.5513, 0.6809, 0.8003], ["O", 0.6034, 0.8702, 0.6658], ["Ta", 0.0135, 0.9398, 0.5178], ["O", 0.5386, 0.0955, 0.8167], ["O", 0.1597, 0.8967, 0.5057], ["Ta", 0.5516, 0.9849, 0.5311]]}, "definitions": "The barrier for holes is the channel's valence edge less the insulator's, and that for electrons is the insulator's conduction edge less the channel's. By our own rule, the glass's valence edge passes over one filled level for every 20 anions, which in oxides usually puts it 0.2 to 0.7 eV under the highest, and with nitrogen can put it further. Its conduction edge passes over up to as many empty levels that are spread over fewer than ten atoms.", "run_times": ["r²SCAN and HSE06 on the channel's crystal in our DFT code (8 atoms): 120 s on 16 vCPUs (Intel Xeon).", "melt, quench and vibrations of the glass with PET-MAD, 6 runs (102 atoms): 837 to 2,651 s each on 4 vCPUs (AMD EPYC, Intel Xeon).", "r²SCAN relaxation of the glass in our DFT code, 6 runs (102 atoms): 192 to 663 s each on 16 vCPUs (AMD EPYC, Intel Xeon).", "levels of the glass in our DFT code, once with HSE06 and twice with dielectric-dependent PBE0, 6 runs (102 atoms): 224 to 734 s each on 16 vCPUs (AMD EPYC, Intel Xeon).", "melt and quench of the insulator on the channel with PET-MAD, 10 runs (218 atoms): 1,091 to 1,811 s each on 16 vCPUs (AMD EPYC).", "r²SCAN relaxation of the stack in our DFT code, 10 runs (218 atoms): 218 to 512 s each on 16 vCPUs (AMD EPYC, Intel Xeon)."]}